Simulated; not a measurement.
{"formula": "MgTi2Co3", "space_group": "P4/mmm", "property": "relaxed structure and formation energy", "method": {"name": "r²SCAN", "program": "dft", "known_error": "On magnetic metals in our tests, it missed measured formation enthalpies by 0.08 eV per atom and volumes by 2% on average. Its competing phases and elements may have used one too. Put on one zero, their energies agreed within 0.13 meV per atom in nine of ten, but about one magnetic run in fifty ended in another state."}, "notes": ["A learned potential took the relaxation's first steps, and DFT finished it. No distortion of lower symmetry was looked for, except any that an order of spins or orbitals brings, so the crystal may be unstable against one.", "The hull is built from a list of measured and predicted phases of these elements, in the same method. Most of those were relaxed by a learned potential and then loosely by DFT, which in a few left the potential's cell as it was.", "In our tests the cohesive energies of 22 transition metals missed by 0.4 eV per atom on average, and a compound carries its elements' errors in proportion.", "The states at the Fermi level are averaged over about 0.1 eV.", "A label such as Co1 counts that element's sites, in the structure's order.", "The formation energy is relative to hcp Mg, ω-Ti (lower in r²SCAN than its usual form) and ferromagnetic fcc Co (lower in r²SCAN than its usual form).", "Our list of phases has no other structure of this formula, so none was compared.", "r²SCAN puts the magnetic metals Cr, Fe and Co too low in energy beside many of their compounds, so one that has been made can seem unstable, most of all where that element is among its competing phases. In our tests, the formation energies of CoSb, Co₂P, Zr₂Co, HfCo₂, FeGe, FeSi and Cr₃Si lay about 0.1 to 0.2 eV per atom above measured ones, but those of Pt's alloys with Cr or Fe (CrPt₃, FePt, FePt₃ and Fe₃Pt) lay about as far below.", "r²SCAN can give a metal moments that are too large, or that the real one lacks, and can choose the wrong order."], "values": {"formation_energy_eV_per_atom": -0.256, "energy_above_hull_meV_per_atom": 20, "cohesive_energy_eV_per_atom": 4.47, "band_gap_eV": 0.0, "states_at_fermi_level_per_eV_per_atom": 0.42, "unenhanced_sommerfeld_coefficient_mJ_per_K2_per_mol_of_atoms": 0.98, "density_g_per_cm3": 6.1, "volume_Å3_per_atom": 13.48, "magnetic_order": "ferromagnetic", "kind_of_order_is_decided_in_this_method": true, "net_moment_μB_per_formula_unit": 1.43, "dimensions_of_bonding": 3, "is_polar": false, "nearest_neighbours_Å": {"Ti–Co": 2.47, "Mg–Co": 2.73}, "neighbours": {"Mg": "8 Co at 2.73 Å, 4 Mg at 2.98 Å and 2 Ti at 3.04 Å", "Ti": "8 Co (4 at 2.47 and 4 at 2.60 Å), 5 Ti (4 at 2.98 and 1 at 3.06 Å) and 1 Mg at 3.04 Å", "Co1": "8 Ti at 2.60 Å and 6 Co (2 at 2.83 and 4 at 2.98 Å)", "Co2": "4 Ti at 2.47 Å, 4 Mg at 2.73 Å and 5 Co (1 at 2.83 and 4 at 2.98 Å)"}, "lowest_mixture_of_other_formulas": [{"formula": "MgTi5Co6", "space_group": "Immm", "share_of_atoms": 0.8, "formation_energy_eV_per_atom": -0.345, "structure_is_from": "Alexandria"}, {"formula": "Co", "share_of_atoms": 0.1}, {"formula": "Mg", "share_of_atoms": 0.1}], "energy_above_that_mixture_meV_per_atom": 20}, "structure": {"cell": {"a": 2.976, "c": 9.132}, "sites": [["Mg", "1a", 0, 0, 0], ["Ti", "2g", 0, 0, 0.3327], ["Co", "1d", 0.5, 0.5, 0.5], ["Co", "2h", 0.5, 0.5, 0.19]], "relaxed_in": "r²SCAN", "before_relaxation": {"source": "a calculated one from the Open Quantum Materials Database", "space_group": "P4/mmm", "cell": {"a": 2.986, "c": 8.879}, "sites": [["Mg", "1a", 0, 0, 0], ["Ti", "2g", 0, 0, 0.332], ["Co", "1d", 0.5, 0.5, 0.5], ["Co", "2h", 0.5, 0.5, 0.1896]]}}, "notes_on_the_results": {"notes": ["The relaxed crystal is itself among the listed phases, one from OQMD."]}, "run_times": {"relaxation_and_ground_state": ["The learned potential PET-OMat, first guess at the structure, which DFT may not use (6 atoms): 9 s on 4 vCPUs (AMD EPYC).", "r²SCAN single point, 4 runs (spin-polarised): from 19 s (6 atoms, 128 k-points) to 4.8 min (12 atoms, 400 k-points, light settings) on 4 vCPUs (AMD EPYC), summing to 8.2 min.", "r²SCAN relaxation, 6 runs (spin-polarised): from 14 s (6 atoms, 486 k-points, 6 steps) to 77 s (24 atoms, 120 k-points, 7 steps) on 16 vCPUs (AMD EPYC), summing to 2.9 min.", "r²SCAN single point, 12 runs: from 10 s (6 atoms, 588 k-points, light settings) to 30 s (12 atoms, 392 k-points, spin-polarised, light settings) on 4 vCPUs (AMD EPYC), summing to 3.8 min.", "r²SCAN single point, 8 runs (spin-polarised): from 11 s (12 atoms, 300 k-points, light settings) to 33 s (24 atoms, 192 k-points, light settings) on 16 vCPUs (AMD EPYC), summing to 2.3 min.", "r²SCAN single point with band energies (6 atoms, 1,152 k-points, bands at 247 k-points, spin-polarised): 16 s on 16 vCPUs (AMD EPYC).", "Together these used 2.3 vCPU-hours."]}}